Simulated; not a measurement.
{"formula": "SrIn3", "space_group": "P6_3/mmc", "property": "plasma frequency and Fermi velocity", "method": {"name": "r²SCAN", "program": "The DFT code and BoltzTraP2 26.3.1", "known_error": "In our tests on 28 metals, its plasma frequencies missed the measured ones by 13% in the median and were mostly too high, most of all in the magnets Fe and FeSn, at 1.7 and 2.6 times the measured."}, "notes": ["BoltzTraP2 interpolated the bands from 210 irreducible k-points. The sums over the Fermi surface are at 300 K, without spin–orbit coupling. The plasma frequency is Drude's, unscreened. All electrons are taken to have one mean free path λ, which isn't calculated. Correlations that make electrons heavier are left out.", "The remaining notes are on the crystal's structure and ground state.", "A real form can lie above another if it is made at high pressure or temperature. DFT can also misrank two forms, as r²SCAN puts rutile above anatase, and hcp Co above bcc."], "structure": {"cell": {"a": 7.264, "c": 5.065}, "sites": [["Sr", "2c", "1/3", "2/3", 0.25], ["In", "6h", 0.8518, 0.7036, 0.25]], "relaxed_in": "r²SCAN", "starting_structure": "a calculated one from the Materials Project"}, "values": {"plasma_frequency_eV": 5.17, "rms_fermi_velocity_1e5_m_per_s": 6.98, "resistivity_times_mean_free_path_1e-16_ohm_m2": 14.1, "lowest_plasma_frequency_eV": 4.51, "highest_plasma_frequency_eV": 6.28, "resistivity_times_mean_free_path_along_best_axis_1e-16_ohm_m2": 10.1, "resistivity_times_mean_free_path_along_worst_axis_1e-16_ohm_m2": 17.5}, "ground_state": {"method": "r²SCAN", "program": "dft", "energy_above_hull_meV_per_atom": 57, "magnetic_order": "none"}, "notes_on_the_results": {"notes": ["The plasma frequency is 4.51 eV in the ab plane and 6.28 along c, with a root mean square of 5.17.", "The resistivity times λ is 17.5 × 10⁻¹⁶ Ω m² in the ab plane and 10.1 along c, with a harmonic mean of 14.1.", "The remaining notes are on the crystal's structure and ground state.", "Another structure of this formula, one from Alexandria in space group Cmcm, lies 19 meV per atom below the crystal."]}, "run_times": {"this_property": ["r²SCAN single point with band energies, 2 runs (8 atoms, 288 k-points): 16 s (bands at 40 k-points) and 17 s (bands at 84 k-points) on 4 vCPUs (AMD EPYC).", "r²SCAN single point with band energies, 3 runs (8 atoms, 288 k-points): from 8 s (bands at 210 k-points) to 12 s (bands at 320 k-points) on 16 vCPUs (AMD EPYC), summing to 29 s.", "BoltzTraP2, band interpolation and Boltzmann transport, 3 runs (8 atoms, 5 bands): from 9 s (84 irreducible k-points) to 10 s (210 irreducible k-points) on 4 vCPUs (AMD EPYC), summing to 29 s.", "Together these used 12 vCPU-minutes."]}}